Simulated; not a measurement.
{"formula": "Ba3SiS5", "space_group": "I4/mcm", "property": "electric field gradients and quadrupole couplings", "method": {"name": "r²SCAN+rVV10", "program": "dft", "known_error": "In our tests on 74 crystals, 83 quadrupole couplings of various elements lay typically 10% from the measured ones, and within 25% four times in five, though small ones can be far off."}, "notes": ["The gradients are for atoms at rest. Vzz is the tensor's principal value of largest size. A coupling is the size of eQVzz/h, for the isotope's tabulated quadrupole moment Q (Stone, IAEA, INDC(NDS)-0833, 2021). A site's number counts its element's sites in the structure's order.", "The remaining notes are on the crystal's structure and ground state.", "The gap in r²SCAN+rVV10 is typically 20 to 30% too narrow, by our tests."], "values": {"sites": {"Ba1": {"Vzz_1e21_V_per_m2": -6.76, "asymmetry": 0.0, "isotope": "137Ba", "quadrupole_coupling_size_MHz": 38.6, "highest_NQR_line_MHz": 19.3}, "Ba2": {"Vzz_1e21_V_per_m2": -12.5, "asymmetry": 0.11, "isotope": "137Ba", "quadrupole_coupling_size_MHz": 71.1, "highest_NQR_line_MHz": 35.6}, "Si": {"Vzz_1e21_V_per_m2": -0.55, "asymmetry": 0.0}, "S1": {"Vzz_1e21_V_per_m2": 1.45, "asymmetry": 0.0, "Vzz_axis": "along c (towards a neighbouring Ba)", "isotope": "33S", "quadrupole_coupling_size_MHz": 2.43, "highest_NQR_line_MHz": 1.22}, "S2": {"Vzz_1e21_V_per_m2": 9.18, "asymmetry": 0.2, "Vzz_axis": "towards a neighbouring Si", "isotope": "33S", "quadrupole_coupling_size_MHz": 15.4, "highest_NQR_line_MHz": 7.75}}}, "structure": {"cell": {"a": 8.428, "c": 13.456}, "sites": [["Ba", "4a", 0, 0, 0.25], ["Ba", "8h", 0.1654, 0.6654, 0], ["Si", "4b", 0, 0.5, 0.25], ["S", "4c", 0, 0, 0], ["S", "16l", 0.1409, 0.6409, 0.3453]], "relaxed_in": "r²SCAN+rVV10", "starting_structure": "a calculated one from the Alexandria database"}, "ground_state": {"method": "r²SCAN+rVV10", "program": "dft", "energy_above_hull_meV_per_atom": 21, "magnetic_order": "none"}, "notes_on_the_results": {"notes": ["By Löwdin's projections, S1's p orbital along the axis of Vzz holds 1.62 electrons, and the two across it 1.62 each on average; S2's p orbital along the axis of Vzz holds 1.38 electrons, and the two across it 1.68 each on average. These counts move charge from anions to cations, so they compare only between sites with like neighbours, and to about 0.03 electron. In our tests such counts followed large changes of a gradient, but not always those of about 10%.", "The remaining notes are on the crystal's structure and ground state.", "The crystal lies 21 meV per atom above another structure of this formula, a measured one (COD 2107161) in space group Pnma."]}, "run_times": {"this_property": ["r²SCAN+rVV10 single point with electric field gradients (18 atoms, 5×5×5 k-mesh): 10 s on 16 vCPUs (AMD EPYC).", "r²SCAN+rVV10 single point (18 atoms, 5×5×5 k-mesh): 13 s on 16 vCPUs (AMD EPYC).", "Together these used 6.1 vCPU-minutes."]}}